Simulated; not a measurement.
{"step": "cyclo[CCHCH2CHCHCHCHCH]* → cyclo[CCCH2CHCHCHCHCH]* + H*", "face": "IrSi(011)", "about": "Part of a network of reactions for the thermal atomic layer deposition of IrSi on itself. The slab was cut from the crystal at rev-vdW-DF2's lattice (a = 5.556, b = 3.295, c = 6.265 Å), and is 7.4 Å thick, with its lowest 50% of atoms held and Si outermost. In rev-vdW-DF2 it had the lowest surface energy, by only 1 to 3%, of 38 endings of 9 low-index faces that aren't polar, each in its smallest cell, at chemical potentials midway between those of the film's equilibria with its two neighbouring solids. In rev-vdW-DF2's tests of this slab with Cl, CO and an adatom, a finer k-mesh than the energies' moved an energy of adsorption by up to 0.03 eV (1.6%), and more held layers by 0.07 eV (4.1%), where the percentages are of those energies' mean size.", "method": "Plane-wave PAW DFT in our DFT code. rev-vdW-DF2 made the structures and vibrations, from starts that learned potentials proposed, and r²SCAN+rVV10, optB88-vdW and RPBE are single points on those structures. optB88-vdW is close kin to rev-vdW-DF2, so their agreement shows little, and RPBE has no dispersion, so it binds large fragments too weakly. A star marks what is adsorbed. Each fragment is alone in its cell on a clean face, where a film that grows is crowded and rough. Energies are electronic, with no zero-point energy unless they say so. The slab is Ir48Si48, with its lowest 48 atoms held, in a cell of 1.57 nm² by 25 Å, with a dipole correction. Its k-mesh is 2×2 shifted for structures and 2×2 shifted for energies, which are extrapolated from a Gaussian smearing of 0.2 eV. Each energy had a search for lower electronic states. rev-vdW-DF2's also tested for a magnet, and the other methods have spin only where it found one. Wavenumbers are with the slab held still, so by the reduced mass the stretch of a bond to one of its atoms is too low, by up to about half where that atom is much the lighter. Reactants and products are each at their lowest found, and apart, from runs that aren't among those timed here. Atoms count as bonded within 1.22 times the sum of their covalent radii plus 0.1 Å, and hollows of different stacking aren't told apart.", "search": "The learned potential PET-MAD began 18 scans and 40 guesses with the bonds half made, and refined the lowest, which it also tried at 24 other places. Another learned potential climbed from 32 copies of the lowest tops. DFT tried 2 of the lowest paths, and a lower one may exist. Moves between sites and conformers are taken to be faster than the step. One calculator jumped between all these structures, which is the likely cause of any warning on its trajectory's energy.", "known_errors": ["Against 15 barriers of small molecules on Ru, Rh, Ir and NiAl, derived from measurements (three are those of functionals that match molecular beams, one of them RPBE), the mean absolute error was 0.41 eV (46% of the mean size) in rev-vdW-DF2, 0.50 (55%) in r²SCAN+rVV10, 0.35 (39%) in optB88-vdW and 0.16 (18%) in RPBE. On average rev-vdW-DF2 put the 7 from the gas 0.56 eV (77%) too low, the 5 splittings on the surface 0.29 eV (31%) too low and the 3 recombinations 0.28 eV (22%) too high. In rev-vdW-DF2, 29 differences between them of over 0.2 eV (0.87 on average) were 58% off, and 86% had the right sign. So rev-vdW-DF2 missed our pass mark (0.2 eV and 25%, with differences under 50% off and 85% right in sign). RPBE met it. Trends between faces are barely tested. No measured case had a halogen, a precursor or a large ligand, or was on Mo or a silicide.", "A random 162 steps were searched again on PET-MAD alone, about three times as hard and from another seed. In rev-vdW-DF2 its top was over 0.1 eV lower (about 14% of a typical barrier) in 24, and that much higher in 11. Only 10 of the lower ones were converged saddles that lead to the products, and those were at most 0.5 eV lower.", "As a test of the program alone, VASP made r²SCAN+rVV10 single points on the same structures for 1099 steps of smaller fragments without spin. Its barriers differed from our DFT code's by a mean 0.004 eV (0.6% of their mean size), and by at most 0.03."], "outcome": "The top is a saddle that was converged on DFT's forces, with a negative curvature along its mode. DFT relaxations from its two sides gave the structures before and after it. Those could stop at 0.05 eV/Å, so either may be a shelf and no true minimum.", "top_above_the_reactants_eV": {"rev-vdW-DF2": 1.0, "r²SCAN+rVV10": 1.12, "optB88-vdW": 0.82, "RPBE": 0.41, "range": "0.71 eV, 85% of their mean size (0.30 eV without RPBE)"}, "reaction_energy_eV": {"rev-vdW-DF2": 0.11, "r²SCAN+rVV10": 0.13, "optB88-vdW": -0.03, "RPBE": -0.12, "range": "0.25 eV, of values near zero (0.16 eV without RPBE)", "signs": "differ, but only by RPBE's"}, "rates": {"about": "By transition-state theory, at kT/h over the highest in free energy of the top and the two sides, with no tunnelling, diffusion or count of equivalent paths. Where two fragments meet, a constant is per site, and is to be multiplied by both coverages. The adsorbate's atoms vibrate harmonically on a rigid slab, with imaginary modes and those under 50 cm⁻¹ raised to that, which understates the entropy of what is loosely bound.", "°C": [200, 300, 400], "forward": {"rev-vdW-DF2_zero_point_change_to_the_top_eV": -0.14, "rev-vdW-DF2_prefactor_over_the_top_at_300_°C_per_s": "1.5e+14", "log10_rate_constant_per_s": {"rev-vdW-DF2": [4.9, 6.6, 7.9], "r²SCAN+rVV10": [3.7, 5.6, 7.0], "optB88-vdW": [6.8, 8.2, 9.2], "RPBE": [11.2, 11.8, 12.3], "range": [7.5, 6.2, 5.3], "range_without_RPBE": [3.1, 2.6, 2.2]}}, "backward": {"rev-vdW-DF2_zero_point_change_to_the_top_eV": -0.04, "rev-vdW-DF2_prefactor_over_the_top_at_300_°C_per_s": "1.1e+13", "log10_rate_constant_per_s": {"rev-vdW-DF2": [3.9, 5.6, 6.7], "r²SCAN+rVV10": [2.9, 4.7, 5.9], "optB88-vdW": [4.3, 5.9, 7.0], "RPBE": [7.8, 8.7, 9.4], "range": [4.9, 4.0, 3.5], "range_without_RPBE": [1.4, 1.2, 1.1]}}}, "in_rev-vdW-DF2": {"apart": {"cyclo[CCHCH2CHCHCHCHCH]*": "C to 2 Ir; C to 1 Ir; C to 1 Si (×3)", "cyclo[CCCH2CHCHCHCHCH]*": "C to 2 Ir; C to 1 Ir and 1 Si; C to 1 Si", "H*": "H to 1 Ir"}, "along_the_path": {"before": {"eV_against_the_top_on_the_structures_mesh": -0.58, "parting_C15–H16_Å": 1.1, "bonded": "C to 1 Ir and 1 Si; C to 1 Si; C to 1 Ir"}, "top": {"eV_against_the_top_on_the_structures_mesh": 0.0, "parting_C15–H16_Å": 1.5, "bonded": "C to 1 Si (×2); C to 1 Ir; H to 1 Ir"}, "after": {"eV_against_the_top_on_the_structures_mesh": -0.24, "parting_C15–H16_Å": 2.2, "bonded": "C to 1 Si (×2); C to 1 Ir and 1 Si; H to 2 Ir"}}, "at_the_top": {"bonds_to_the_slab_Å": {"C1–Si(s)": [1.86], "C10–Si(s)": [1.95], "C15–Ir(s)": [2.19], "H16–Ir(s)": [1.76]}, "own_bonds_Å": {"C1–C2": 1.45, "C2–C4": 1.36, "C4–C6": 1.45, "C6–C8": 1.36, "C8–C10": 1.48, "C10–C12": 1.56, "C1–C15": 1.36, "C12–C15": 1.49}, "bader_charge_e": -1.24, "bader_charges_e": {"C1": -0.65, "C2": -0.02, "C4": -0.01, "C6": -0.02, "C8": -0.03, "C10": -0.55, "C12": 0.05, "C15": -0.19}, "work_function_eV": {"clean": 4.95, "with_it": 4.64}, "d_band_centre_of_the_bonded_atoms_when_clean_eV": -2.08, "largest_move_of_a_slab_atom_Å": 0.24, "wavenumbers_cm-1": "840i 63 72 138 150 219 289 304 335 346 388 472 544 604 655 691 717 742 765 798 849 889 915 956 964 997 1028 1052 1115 1158 1210 1232 1279 1316 1348 1388 1408 1422 1532 1554 1604 2916 2922 2972 3014 3022 3035 3048", "structure_Å": "C1 0.00 0.00 1.86; C2 0.24 -0.63 3.14; H3 -0.55 -1.31 3.49; C4 1.39 -0.59 3.87; H5 1.38 -1.22 4.77; C6 2.69 -0.01 3.59; H7 3.49 -0.56 4.09; C8 3.12 1.06 2.87; H9 4.21 1.19 2.86; C10 2.43 2.14 2.13; H11 2.95 3.09 2.34; C12 0.90 2.31 2.38; H13 0.60 3.34 2.12; H14 0.68 2.14 3.45; C15 0.19 1.31 1.53; H16 -0.88 1.90 0.66; Si(s) -0.05 -0.77 0.16; Si(s) 2.59 1.95 0.20; Ir(s) 0.27 1.60 -0.64"}}, "run_times": ["a search for a fragment's poses with the learned potential PET-MAD (112 atoms): 922 s on 16 vCPUs (AMD EPYC).", "a search for a step's saddles with the learned potential PET-MAD (112 atoms): 1,702 s on 16 vCPUs (AMD EPYC).", "rev-vdW-DF2 search for a saddle and its ends in our DFT code, with the learned potential PET-MAD choosing the steps (112 atoms): 2,234 s on 16 vCPUs (Intel Xeon).", "rev-vdW-DF2 relaxation of a slab in our DFT code (96 atoms): 55 s on 16 vCPUs (AMD EPYC).", "rev-vdW-DF2 single point on a slab in our DFT code, with a search for lower electronic states, 3 runs (96 to 112 atoms): 29 to 446 s each on 16 vCPUs (AMD EPYC, Intel Xeon).", "r²SCAN+rVV10 single point on a slab in our DFT code, with a search for lower electronic states, 2 runs (96 to 112 atoms): 116 to 159 s each on 16 vCPUs (AMD EPYC).", "optB88-vdW single point on a slab in our DFT code, with a search for lower electronic states, 2 runs (96 to 112 atoms): 31 to 136 s each on 16 vCPUs (AMD EPYC, Intel Xeon).", "RPBE single point on a slab in our DFT code, with a search for lower electronic states, 2 runs (96 to 112 atoms): 21 to 73 s each on 16 vCPUs (AMD EPYC, Intel Xeon).", "searches for saddles and their ends with a learned potential, and not DFT (112 atoms): 19 s on one shared H100.", "rev-vdW-DF2 force constants of an adsorbate by finite differences in our DFT code, 3 runs (112 atoms): 624 to 2,008 s each on 16 vCPUs (AMD EPYC, Intel Xeon)."]}